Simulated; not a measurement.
{"formula": "Gd3Y13O24", "space_group": "C2", "property": "effective masses", "method": {"name": "r²SCAN without spin–orbit coupling or phonons, as the bare bands' conductivity masses, averaged over each edge's carriers at 300 K", "program": "The DFT code and BoltzTraP2 26.3.1", "known_error": "We have no test on magnets or on bands as narrow as its holes', whose masses depend strongly on the functional, and whose real carriers often hop as small polarons."}, "notes": ["A carrier's mass is the harmonic mean over directions.", "The distance to the next band is the least at one k-point, among the states within 0.1 eV of the edge.", "A density-of-states mass is that of one band with both spins which would hold as many carriers.", "Spin–orbit coupling on its heavy atoms can change the masses markedly.", "The moments are held in their order, which a real crystal may have lost at 300 K. Another order, even of nearly the same energy, can halve or double a heavy mass.", "Coordinates of k are in the reciprocal axes of the conventional cell.", "The remaining notes are on the crystal's structure and ground state.", "The gap in r²SCAN is typically 20 to 30% too narrow, by our tests.", "r²SCAN can choose the wrong magnetic order, or give one to a crystal that really has none."], "caution": "The crystal's structure or ground state is in some doubt; see the notes after the results.", "structure": {"cell": {"a": 15.044, "b": 10.648, "c": 10.641, "beta": 134.94}, "sites": [["Gd", "2a", 0, 0, 0], ["Gd", "4c", 0.2178, 0.5314, 0.968], ["Y", "2a", 0, 0.4981, 0], ["Y", "2b", 0, 0.064, 0.5], ["Y", "2b", 0, 0.5648, 0.5], ["Y", "4c", 0.0017, 0.2825, 0.253], ["Y", "4c", 0.0014, 0.7808, 0.251], ["Y", "4c", 0.2179, 0.0319, 0.4684], ["Y", "4c", 0.2495, 0.7822, 0.7164], ["Y", "4c", 0.2497, 0.281, 0.7818], ["O", "4c", 0.0979, 0.411, 0.7054], ["O", "4c", 0.0978, 0.6519, 0.99], ["O", "4c", 0.0983, 0.9116, 0.4887], ["O", "4c", 0.1, 0.1533, 0.2111], ["O", "4c", 0.1281, 0.1422, 0.7789], ["O", "4c", 0.1291, 0.9189, 0.9773], ["O", "4c", 0.1302, 0.423, 0.2818], ["O", "4c", 0.13, 0.6408, 0.4784], ["O", "4c", 0.1387, 0.3776, 0.0193], ["O", "4c", 0.1389, 0.6848, 0.7581], ["O", "4c", 0.1411, 0.1825, 0.5215], ["O", "4c", 0.1432, 0.8797, 0.2647]], "relaxed_in": "r²SCAN", "starting_structure": "a calculated one from the Materials Project"}, "values": {"electron_mass_mₑ": 0.63, "electron_masses_by_direction_mₑ": {"at 9° from a": 0.62, "at 9° from the normal to the ab plane": 0.63, "along b": 0.64}, "electron_density_of_states_mass_mₑ": 0.54, "effective_density_of_conduction_states_at_300_K_per_cm3": 9.8e+18, "conduction_bottom_at": "Γ", "distance_to_the_next_conduction_band_of_its_spin_eV": 0.35, "distance_to_the_conduction_bottom_of_the_other_spin_eV": 0.01, "hole_mass_mₑ": 6.8, "hole_masses_by_direction_mₑ": {"normal to the bc plane": 4.8, "along b": 6.8, "along c": 11}, "hole_density_of_states_mass_mₑ": 6.0, "effective_density_of_valence_states_at_300_K_per_cm3": 3.7e+20, "valence_top_at": "near k = (0.49, 0, −0.47)", "distance_to_the_next_valence_band_of_its_spin_eV": 0.0, "distance_to_the_valence_top_of_the_other_spin_eV": 0.05}, "ground_state": {"method": "r²SCAN", "program": "dft", "energy_above_hull_meV_per_atom": 1, "magnetic_order": "ferrimagnetic", "kind_of_order_is_decided_in_this_method": false}, "notes_on_the_results": {"notes": ["The remaining notes are on the crystal's structure and ground state.", "The magnetic order is undecided, since the lowest states are too close to rank with confidence."]}, "run_times": {"this_property": ["r²SCAN single point with band energies, 8 runs (40 atoms, 72 k-points, spin-polarised): from 77 s (bands at 1 k-point) to 6.6 min (bands at 236 k-points) on 16 vCPUs (AMD EPYC), summing to 36 min.", "BoltzTraP2, band interpolation and Boltzmann transport (40 atoms, 29 bands, 447 irreducible k-points): 12 s on 4 vCPUs (AMD EPYC).", "Together these used 9.7 vCPU-hours."]}}